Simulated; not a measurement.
{"formula": "Ca2Rh2Al", "space_group": "Immm", "property": "Bader charges", "method": {"name": "r²SCAN, with Bader's analysis of the density", "program": "our DFT code", "known_error": "In our tests on over 100 crystals, our DFT code's and VASP's mean charges of an element differed by 0.01 e in the median, and by about 0.3 e at most, in perchlorates, where our DFT code's match a calculation with all the electrons."}, "notes": ["A Bader charge is not an oxidation state: in a salt it's usually smaller, and in an alloy it also counts how the atoms share the space.", "Our own script averages the atoms' charges, and gives any maximum of the density on a bond between two like atoms of a non-metal or metalloid to those atoms.", "Electrons between the atoms, as in an electride, count as an atom's unless the density has a maximum there."], "structure": {"cell": {"a": 3.901, "b": 5.837, "c": 8.974}, "sites": [["Ca", "4i", 0, 0, 0.2994], ["Rh", "4g", 0, 0.2583, 0], ["Al", "2b", 0, 0.5, 0.5]], "relaxed_in": "r²SCAN", "starting_structure": "a calculated one from the Alexandria database"}, "values": {"mean_charges_e": {"Ca": 1.32, "Rh": -2.01, "Al": 1.38}, "mean_basin_volumes_Å3": {"Ca": 14.1, "Rh": 31.1, "Al": 11.9}}, "ground_state": {"method": "r²SCAN", "program": "our DFT code", "energy_above_hull_meV_per_atom": 5, "magnetic_order": "none"}, "run_times": {"this_property": ["Our DFT code, r²SCAN single point with Bader charges (5 atoms, 864 k-points): 14 s on 4 vCPUs (AMD EPYC)."]}}